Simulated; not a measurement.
{"formula": "GaAl2P3", "space_group": "Cc", "property": "quasiparticle band gap", "method": {"name": "G₀W₀ from r²SCAN, without phonons or spin–orbit coupling, but for the values that name the coupling", "program": "dft", "known_error": "In our tests on 44 semiconductors without heavy atoms, none an oxide, G₀W₀ from r²SCAN missed the measured band gap by 0.15 eV on average, and was more often too wide."}, "notes": ["For the gap with spin–orbit coupling, each band edge is moved as the coupling moves it in r²SCAN.", "The DFT code gives the quasiparticle levels, and our own scripts extrapolate them in plane waves and k-points and interpolate them onto a denser mesh of k-points.", "Coordinates of k are in the reciprocal axes of the conventional cell."], "values": {"band_gap_eV": 2.6, "gap_type": "indirect", "valence_top_at": "Γ", "conduction_bottom_at": "zone-boundary point k = (0, 1, 0)", "least_direct_gap_eV": 2.94, "least_direct_gap_at": "zone-boundary point k = (0, 1, 0)", "numerical_error_eV": 0.08, "quasiparticle_weight_at_valence_top": 0.77, "quasiparticle_weight_at_conduction_bottom": 0.8, "gap_between_the_same_states_in_r²SCAN_eV": 1.93, "gap_between_the_same_states_with_bare_exchange_eV": 7.4, "band_gap_with_spin_orbit_eV": 2.58, "least_direct_gap_with_spin_orbit_eV": 2.94}, "structure": {"cell": {"a": 6.702, "b": 11.606, "c": 6.701, "beta": 109.48}, "sites": [["Ga", "4a", 0, 0.083, 0], ["Al", "4a", 0.0002, 0.2499, 0.5001], ["Al", "4a", 0.4996, 0.0834, 0.5], ["P", "4a", 0.3749, 0.4168, 0.1252], ["P", "4a", 0.3752, 0.2503, 0.6251], ["P", "4a", 0.3749, 0.0834, 0.125]], "relaxed_in": "r²SCAN", "starting_structure": "a calculated one from the Alexandria database"}, "ground_state": {"method": "r²SCAN", "program": "dft", "energy_above_hull_meV_per_atom": 3, "band_gap_eV": 1.92, "magnetic_order": "none"}, "notes_on_the_results": {"notes": ["On 27 k-points, with the screening and the empty bands cut off at 100 eV, G₀W₀'s gap is an unconverged 2.38 eV. Extrapolating the mesh, from 12 and 27 points, changes that by +0.05 eV. Extrapolating the basis, by runs with harder PAW files and cutoffs of up to 260 eV on a coarser mesh, and by a remainder that is fitted to higher cutoffs in small cells, changes it by +0.18 eV. The numerical error is about ±0.08 eV, mostly from the basis."]}, "run_times": {"this_property": ["G₀W₀@r²SCAN quasiparticle energies with their ground state, 5 runs (12 atoms): from 8 s (4 k-points, 592 bands, 100 eV screening cutoff) to 55 s (3×3×3 k-mesh, 592 bands, 100 eV screening cutoff) on 4 vCPUs (AMD EPYC), summing to 2.2 min.", "G₀W₀@r²SCAN quasiparticle energies with their ground state (12 atoms, 4 k-points, 2,397 bands, 260 eV screening cutoff): 61 s on 16 vCPUs (Intel Xeon).", "r²SCAN single point with band energies, 2 runs (12 atoms, 36 k-points): 7 s (bands at 11 k-points) and 8 s (bands at 1 k-point) on 4 vCPUs.", "r²SCAN+SOC single point with band energies (12 atoms, 36 k-points, with a search for the band edges over many further k-points): 22 s on 4 vCPUs (AMD EPYC 9R45).", "Together these used 28 vCPU-minutes."]}}